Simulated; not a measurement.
{"formula": "TaVB4", "space_group": "P6/mmm", "property": "optical response and colour of a metal", "method": {"name": "r²SCAN", "program": "dft", "known_error": "In our tests on 21 metals, its reflectance near 633 nm missed the measured one by 4 percentage points in the median, but by 19 to 28 in copper, TiN and AuAl₂, and in an earlier test by 38 in VN."}, "notes": ["The spectrum is that of independent particles, without local fields or spin–orbit coupling. The free electrons' damping isn't calculated, but taken as 0.1 eV. The transitions between bands are smeared by 0.1 eV, and their lifetimes, which would smooth peaks and dips, are left out.", "A reflectance is a flat surface's at normal incidence, and the colour is that of its mirror reflection in daylight. They and ε are means over polarisations. The film is free-standing and has that mean ε, and the sunlight is AM1.5G. The sphere is far smaller than the wavelength, and a value for a range is a mean over photon energy.", "These are the figures of the magnetic order that is given, and can change much with that order. The plasma energy and colour can be far off if the moments are false.", "The lowest plasmon is taken as the first energy at which ε₁ rises through zero with an ε₂ under 2, or under 5 if that zero is sharp."], "caution": "The crystal's structure or ground state is in some doubt; see the notes after the results.", "values": {"unscreened_plasma_energy_of_free_electrons_eV": 5.58, "least_unscreened_plasma_energy_over_polarisations_eV": 5.44, "polarisation_of_plasmon_and_onset": "none, as they are those of the mean ε", "lowest_plasmon_eV": null, "interband_onset_eV": null, "reflectance_percent": {"450 nm": 49, "550 nm": 61, "633 nm": 72, "650 nm": 73}, "permittivity_at_633_nm": {"ε1": -14, "ε2": 15}, "interband_ε2": {"0.5 eV": 99, "0.75 eV": 90, "1 eV": 65, "1.25 eV": 42, "1.5 eV": 29, "2 eV": 14, "3 eV": 9.4, "5 eV": 9.1}, "plasmonic_quality_−ε1/ε2_at_633_nm": 0.98, "colour_CIELAB": {"L*": 83, "a*": 4, "b*": 13, "C*": 13}, "sunlight_absorbed_by_an_opaque_piece_percent": 31, "daylight_through_a_10_nm_film_percent": 31, "width_of_hyperbolic_range_eV": 0.0, "absorption_of_a_small_sphere_in_water_um2_per_um3": {"400 to 700 nm": 21, "700 to 1350 nm": 2.8}, "mean_interband_ε2_from_800_to_2500_nm": 64}, "structure": {"cell": {"a": 3.044, "c": 6.346}, "sites": [["Ta", "1a", 0, 0, 0], ["V", "1b", 0, 0, 0.5], ["B", "4h", "1/3", "2/3", 0.2622]], "relaxed_in": "r²SCAN", "starting_structure": "a calculated one from the Materials Project"}, "ground_state": {"method": "r²SCAN", "program": "dft", "energy_above_hull_meV_per_atom": 35, "magnetic_order": "antiferromagnetic"}, "notes_on_the_results": {"notes": ["The free electrons' plasma energy is 5.58 eV (5.6 across c and 5.4 along c). The mean ε₁ first rises through zero at 3.11 eV, but with an ε₂ of 9.3 that is too damped to count as a plasmon. The mean ε has no plasmon up to 24 eV.", "The mean ε₂ of the transitions between bands is already over 1 at 0.3 eV, the lowest energy that is looked at, so no onset is given.", "At 633 nm, depending on the polarisation, it reflects 70% across c and 75% along c, a contrast of 5 points.", "The absorption of a small sphere of it in water has no strong, clear peak between 0.5 and 5 eV. The sphere's plasmon needs ε₁ near −3.5 and a small ε₂.", "From 5.31 eV to 7.16 eV, ε₁ is negative for one polarisation and positive for another, and that is the widest of several such stretches. But to count as hyperbolic it has to be larger in size than ε₂ in both, and no such range is 0.05 eV wide. Within that stretch it comes nearest at 6.28 eV, where ε is 3.3 + 9.6i across c and −1.8 + 8.2i along c.", "The remaining notes are on the crystal's structure and ground state.", "Only some starts reach its moments, and DFT often gives such a metal moments that the real one lacks, so this one's may not be real."]}, "run_times": {"this_property": ["r²SCAN single point with independent-particle optics (12 atoms, 1,024 k-points, 97 bands, k·p interpolation between the k-points, spin-polarised): 63 s on 16 vCPUs (AMD EPYC)."]}}